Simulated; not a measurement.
{"material": "amorphous SiO₂/largely crystalline HfO₂ with an oxide layer of 50% Ge and 50% Y", "family": "dipole layers between amorphous silica and largely crystalline hafnia", "design": {"dopant": "Y", "codopant": "Ge", "share": 50}, "added_cations_1e14_per_cm2": {"Ge": 3.63, "Y": 3.63}, "method": "Learned potentials made this structure. NEP89 quenched the two films, and PET-MAD relaxed them, and then, with every mass set to 25 u, melted the middle of the stack at 5000 K, held it at 3200 K for 4.5 ps, cooled it to 1400 K in 9 ps and then to 100 K, and relaxed it. r²SCAN at 500 eV (PAW, Γ point, dipole correction) then relaxed it for up to 12 steps, towards 0.12 eV/Å. Atoms tagged 0 stayed where the potentials put them, and those tagged 2 moved as one body. The undoped stacks' and crystalline oxides' values were calculated beforehand in the DFT code, with the same PAW files. A threshold shift is the vacuum step of a blank, which is the same stack with a layer of HfO₂, less this stack's.", "check_against_measurements": "This method missed its check: for six elements, differences between mean shifts were 0.32 V off, where 0.25 was allowed and predicting no change gives 0.44. That supports a large change's direction, and not its size. The other quantities are unchecked. No measured shift was compared for Ge. Measured with Y alone, in other stacks: −0.14 V for 0.1 nm of its oxide, and −0.22 V for 0.7 nm (Zheng et al., IEEE Transactions on Electron Devices, 2022).", "limits": "There is no silicon channel, gate metal or fixed charge, and the layer was put at the interface by hand. The potentials have no explicit long-range electrostatics. PET-MAD's energies favour large dipoles more than r²SCAN's do, so it probably exaggerates differences between layers. The slab's free faces can set its gap. The melt's height is fixed by an assumed volume for each oxide, which the added thickness mostly repeats.", "note": "This is one small glass. Its step scatters from glass to glass by 0.6 to 1.2 V, depending on the layer, so only the mean of many is a prediction. A state's shares are as the DFT code divides it among the atoms, and another division would give other shares.", "zero_of_the_shifts": "The blank only adds HfO₂ to HfO₂, which should shift nothing, yet its vacuum step lies 0.26 ± 0.05 V from that of the stack with no layer, for an unknown cause. So the zero of these shifts is unsure by about that much, and those from the blank were mostly more negative than the measured ones. This layer's mean shift is negative from the blank and positive from the stack with no layer, so the calculation doesn't show which way it moves a threshold.", "threshold_shift_of_all_cells_V": {"mean": -0.162, "standard_error": 0.073, "cells": 127, "mean_from_the_stack_with_no_layer": 0.098}, "r2SCAN": {"vacuum_step_hafnia_less_silica_eV": -1.106, "slab_gap_eV": 3.74, "highest_filled_state_shares": {"O": 0.94, "Si": 0.0, "Hf": 0.02, "Y": 0.01, "Ge": 0.02}, "lowest_empty_state_shares": {"O": 0.4, "Si": 0.0, "Hf": 0.59, "Y": 0.0, "Ge": 0.01}, "threshold_shift_V": -0.29, "largest_force_left_eV_per_angstrom": 0.113, "dopants": {"Ge": {"effective_coordination_number": 4.34, "oxygen_bond_angstrom": 1.791, "share_of_its_oxygens_on_Si": 0.13, "share_of_its_oxygens_on_Hf": 0.47}, "Y": {"effective_coordination_number": 5.47, "oxygen_bond_angstrom": 2.276, "share_of_its_oxygens_on_Si": 0.15, "share_of_its_oxygens_on_Hf": 0.6}}, "Si_O_Si_bridges": 44, "oxygens_on_one_Si": 8, "O_O_bonds": 0}, "structure_from_the_learned_potentials": {"cell_angstrom": [10.5, 10.5, 29.0], "elements": "O O Si O Si O O O O O Si Si O O O O O O O Si O O Si O O O O O Si O O O O Si O Si O Si O O Si O O O Si O O O Si O Si Si Si Si Si O O O O O O O O O Si Si Si Si O Si O Si O O O Hf O O O O O O O Hf Hf O O O O O Hf Hf O O O O O O Hf Hf O O Hf O Hf O O Hf Hf O Hf Hf O O Hf O Hf O O Hf O O O O O O Hf O Hf O O Hf O O O Hf O Hf Hf O O Hf Hf O O O O O Y O O O O Ge Y O O O O Y O Ge Ge Y Ge O", "tags": "1110110010000111110001001100101010111010100110110100000000110000011111112122121211122221112122111121111112211221122212222121222211221112112221121111111111111111111111", "positions_angstrom": [[0.305, 1.761, 16.011], [10.191, 4.727, 9.397], [2.272, 0.455, 9.355], [2.556, 7.418, 8.605], [4.022, 1.82, 17.391], [6.901, 2.392, 13.152], [2.048, 0.667, 7.778], [3.734, 3.728, 5.845], [1.582, 9.55, 9.752], [0.396, 8.59, 7.561], [4.088, 7.032, 8.255], [5.14, 9.681, 6.726], [4.251, 5.845, 7.168], [6.095, 0.569, 14.865], [3.862, 0.412, 9.674], [8.268, 4.338, 12.21], [0.088, 7.418, 9.71], [0.666, 5.838, 11.563], [7.866, 5.01, 7.456], [4.957, 4.532, 6.529], [5.914, 10.472, 7.928], [8.13, 0.075, 9.305], [1.022, 4.642, 8.419], [4.654, 8.32, 7.465], [6.132, 1.722, 10.107], [6.409, 8.873, 10.116], [7.579, 8.41, 7.756], [7.849, 2.363, 8.195], [8.351, 2.74, 12.509], [9.134, 9.117, 5.684], [9.511, 2.566, 13.63], [1.551, 3.405, 7.507], [7.1, 4.292, 9.823], [1.189, 8.236, 8.909], [0.974, 4.431, 16.096], [10.074, 6.063, 10.376], [6.953, 8.84, 12.848], [7.139, 3.821, 8.275], [3.394, 5.728, 11.695], [9.204, 5.132, 5.313], [2.025, 5.036, 11.188], [6.347, 9.361, 5.651], [3.873, 10.435, 6.053], [2.187, 4.88, 9.551], [5.88, 9.05, 11.642], [7.524, 7.031, 5.57], [6.094, 5.768, 11.738], [1.839, 3.654, 11.974], [2.306, 0.413, 6.195], [1.653, 1.627, 10.284], [7.704, 5.474, 5.907], [7.001, 9.549, 8.751], [0.225, 5.644, 5.7], [2.143, 3.384, 5.965], [7.676, 8.526, 6.131], [5.615, 3.677, 7.746], [6.231, 4.824, 5.501], [2.024, 1.841, 5.461], [4.841, 6.575, 9.594], [8.557, 2.017, 11.028], [0.423, 7.21, 5.244], [0.58, 5.734, 7.294], [1.295, 9.807, 5.529], [1.266, 4.502, 5.136], [0.193, 8.676, 5.969], [4.73, 6.466, 11.2], [7.469, 5.18, 11.112], [7.714, 1.593, 9.692], [8.529, 6.347, 10.734], [4.809, 1.121, 10.792], [3.875, 2.148, 11.622], [2.228, 2.114, 11.744], [9.217, 6.822, 22.03], [5.414, 2.178, 18.236], [7.467, 9.575, 23.803], [5.72, 8.286, 23.423], [5.853, 7.716, 19.081], [2.222, 4.302, 21.84], [5.234, 4.676, 14.591], [3.971, 1.892, 23.862], [7.057, 8.876, 15.574], [3.984, 2.888, 20.268], [2.792, 4.971, 18.063], [9.224, 3.043, 23.428], [0.469, 0.458, 22.329], [5.725, 4.294, 21.843], [0.473, 1.892, 23.856], [0.581, 2.96, 19.604], [0.471, 0.322, 20.192], [7.53, 2.749, 19.675], [9.218, 8.287, 23.422], [9.345, 9.636, 19.723], [3.965, 9.576, 23.797], [7.469, 7.134, 23.85], [6.414, 10.262, 17.752], [9.486, 5.812, 15.062], [3.905, 5.492, 20.286], [8.772, 7.843, 18.953], [7.469, 5.703, 22.323], [7.543, 1.667, 17.963], [4.04, 0.25, 16.928], [3.972, 10.443, 20.123], [5.709, 9.612, 19.622], [4.303, 6.466, 16.532], [2.135, 9.541, 19.644], [3.966, 7.136, 23.849], [3.969, 4.331, 23.795], [2.422, 3.887, 19.714], [0.523, 1.522, 18.006], [0.465, 9.577, 23.794], [3.968, 5.705, 22.323], [7.346, 6.388, 18.384], [5.727, 5.058, 18.391], [7.473, 1.89, 23.864], [3.97, 0.458, 22.335], [0.471, 4.333, 23.791], [4.136, 6.445, 18.506], [5.723, 9.545, 21.845], [2.22, 6.824, 22.025], [5.724, 3.04, 23.43], [2.222, 1.572, 22.041], [7.454, 10.476, 20.169], [5.719, 6.818, 22.033], [3.164, 8.205, 18.586], [2.217, 9.548, 21.839], [9.222, 4.297, 21.84], [2.222, 3.044, 23.426], [5.722, 1.569, 22.048], [5.895, 2.836, 14.809], [9.258, 5.464, 18.217], [9.22, 1.573, 22.044], [7.471, 0.455, 22.336], [0.403, 5.56, 20.09], [9.186, 0.378, 18.151], [7.314, 2.721, 16.188], [2.218, 8.288, 23.419], [1.65, 1.238, 12.933], [5.712, 3.731, 19.847], [0.468, 5.707, 22.318], [7.474, 4.331, 23.798], [9.213, 9.548, 21.843], [9.29, 4.018, 19.652], [0.282, 0.722, 14.297], [0.47, 7.137, 23.845], [1.162, 9.685, 14.958], [7.55, 5.297, 20.213], [0.64, 7.168, 17.296], [2.01, 6.707, 15.114], [9.446, 3.67, 15.656], [1.47, 10.22, 17.893], [4.51, 8.728, 15.425], [4.156, 2.664, 15.98], [0.524, 8.253, 19.817], [5.533, 9.918, 16.178], [5.866, 6.849, 15.051], [7.188, 6.282, 16.505], [2.599, 2.228, 18.098], [4.728, 7.931, 11.886], [5.275, 0.012, 11.869], [3.169, 4.773, 15.829], [9.274, 2.868, 17.858], [7.393, 9.905, 14.199], [0.501, 6.138, 15.772], [2.425, 8.688, 16.283], [10.376, 6.834, 18.875], [8.959, 10.461, 13.929]]}, "structure_after_r2SCAN": {"cell_angstrom": [10.5, 10.5, 29.0], "elements": "O O Si O Si O O O O O Si Si O O O O O O O Si O O Si O O O O O Si O O O O Si O Si O Si O O Si O O O Si O O O Si O Si Si Si Si Si O O O O O O O O O Si Si Si Si O Si O Si O O O Hf O O O O O O O Hf Hf O O O O O Hf Hf O O O O O O Hf Hf O O Hf O Hf O O Hf Hf O Hf Hf O O Hf O Hf O O Hf O O O O O O Hf O Hf O O Hf O O O Hf O Hf Hf O O Hf Hf O O O O O Y O O O O Ge Y O O O O Y O Ge Ge Y Ge O", "tags": "1110110010000111110001001100101010111010100110110100000000110000011111112122121211122221112122111121111112211221122212222121222211221112112221121111111111111111111111", "positions_angstrom": [[0.549, 1.093, 15.78], [10.205, 4.707, 9.408], [2.302, 0.437, 9.346], [2.556, 7.418, 8.605], [4.237, 0.955, 17.04], [7.14, 1.743, 12.946], [2.048, 0.667, 7.778], [3.734, 3.728, 5.845], [1.571, 9.553, 9.754], [0.396, 8.59, 7.561], [4.088, 7.032, 8.255], [5.14, 9.681, 6.726], [4.251, 5.845, 7.168], [6.371, -0.141, 14.706], [3.891, 0.352, 9.663], [8.104, 4.046, 12.302], [0.101, 7.382, 9.723], [0.747, 5.797, 11.577], [7.866, 5.01, 7.456], [4.957, 4.532, 6.529], [5.914, 10.472, 7.928], [8.186, 0.016, 9.258], [1.022, 4.642, 8.419], [4.654, 8.32, 7.465], [6.228, 1.61, 10.12], [6.302, 8.855, 10.014], [7.579, 8.41, 7.756], [7.849, 2.363, 8.195], [8.49, 2.444, 12.397], [9.134, 9.117, 5.684], [9.691, 2.192, 13.431], [1.551, 3.405, 7.507], [7.097, 4.281, 9.828], [1.189, 8.236, 8.909], [1.215, 3.746, 15.658], [10.127, 6.02, 10.42], [7.172, 8.68, 12.451], [7.139, 3.821, 8.275], [3.48, 5.623, 11.676], [9.204, 5.132, 5.313], [2.085, 4.973, 11.197], [6.347, 9.361, 5.651], [3.873, 10.435, 6.053], [2.197, 4.846, 9.552], [5.871, 8.986, 11.563], [7.524, 7.031, 5.57], [6.139, 5.723, 11.803], [1.914, 3.593, 12.001], [2.306, 0.413, 6.195], [1.725, 1.647, 10.245], [7.704, 5.474, 5.907], [7.001, 9.549, 8.751], [0.225, 5.644, 5.7], [2.143, 3.384, 5.965], [7.676, 8.526, 6.131], [5.615, 3.677, 7.746], [6.231, 4.824, 5.501], [2.024, 1.841, 5.461], [4.865, 6.521, 9.573], [8.758, 1.997, 10.835], [0.423, 7.21, 5.244], [0.58, 5.734, 7.294], [1.295, 9.807, 5.529], [1.266, 4.502, 5.136], [0.193, 8.676, 5.969], [4.779, 6.408, 11.179], [7.497, 5.028, 11.191], [7.788, 1.537, 9.63], [8.606, 6.178, 10.916], [4.87, 1.05, 10.765], [3.995, 2.17, 11.529], [2.356, 2.08, 11.693], [9.496, 5.867, 21.668], [5.645, 1.308, 17.849], [7.747, 8.62, 23.441], [5.999, 7.331, 23.062], [6.13, 6.803, 18.696], [2.501, 3.347, 21.478], [5.428, 3.873, 14.292], [4.251, 0.937, 23.5], [7.34, 8.095, 15.177], [4.238, 1.956, 19.915], [3.041, 4.075, 17.703], [9.503, 2.089, 23.066], [0.748, -0.497, 21.967], [6.005, 3.339, 21.481], [0.752, 0.937, 23.495], [0.836, 2.067, 19.301], [0.728, -0.6, 19.833], [7.742, 1.84, 19.354], [9.497, 7.332, 23.06], [9.606, 8.714, 19.355], [4.244, 8.622, 23.436], [7.748, 6.18, 23.488], [6.657, 9.372, 17.44], [9.714, 5.175, 14.697], [4.216, 4.544, 19.912], [9.045, 6.921, 18.585], [7.748, 4.748, 21.961], [7.784, 0.8, 17.636], [4.275, -0.613, 16.58], [4.248, 9.528, 19.785], [5.971, 8.678, 19.284], [4.532, 5.626, 16.169], [2.411, 8.636, 19.276], [4.246, 6.182, 23.487], [4.248, 3.377, 23.433], [2.687, 2.966, 19.352], [0.754, 0.642, 17.726], [0.744, 8.623, 23.432], [4.247, 4.75, 21.961], [7.605, 5.486, 18.002], [5.995, 4.169, 18.004], [7.753, 0.935, 23.502], [4.249, -0.497, 21.974], [0.75, 3.378, 23.429], [4.389, 5.542, 18.124], [6.002, 8.59, 21.483], [2.499, 5.87, 21.664], [6.003, 2.086, 23.068], [2.501, 0.618, 21.679], [7.722, 9.53, 19.822], [5.998, 5.864, 21.671], [3.464, 7.328, 18.234], [2.496, 8.593, 21.478], [9.501, 3.342, 21.478], [2.502, 2.089, 23.064], [6.002, 0.614, 21.686], [6.117, 2.069, 14.604], [9.534, 4.542, 17.793], [9.499, 0.618, 21.682], [7.75, -0.499, 21.974], [0.645, 4.666, 19.71], [9.427, -0.517, 17.804], [7.562, 1.994, 15.949], [2.498, 7.334, 23.057], [1.924, 1.088, 12.842], [5.93, 2.842, 19.476], [0.748, 4.752, 21.956], [7.753, 3.376, 23.436], [9.493, 8.593, 21.481], [9.534, 3.13, 19.314], [0.603, 0.185, 14.048], [0.749, 6.182, 23.483], [1.589, 9.16, 14.55], [7.837, 4.402, 19.834], [0.914, 6.358, 16.92], [2.27, 6.036, 14.68], [9.631, 3.085, 15.519], [1.731, 9.349, 17.542], [4.796, 7.889, 15.074], [4.32, 1.838, 15.654], [0.803, 7.346, 19.437], [5.793, 9.068, 15.864], [6.109, 6.006, 14.688], [7.445, 5.386, 16.119], [2.834, 1.336, 17.787], [4.727, 7.875, 11.839], [5.239, -0.074, 11.871], [3.373, 3.967, 15.441], [9.508, 1.973, 17.602], [7.713, 9.316, 13.978], [0.765, 5.453, 15.319], [2.69, 7.956, 15.888], [10.652, 5.939, 18.473], [9.272, 9.92, 13.817]]}, "run_times": ["melt and quench of 2 cells with the learned potential PET-MAD, 64 runs (166 atoms): 2,985 to 5,822 s each on 4 vCPUs (AMD EPYC, Intel Xeon).", "r²SCAN relaxation, 128 runs (166 atoms): 103 to 894 s each on 16 vCPUs (AMD EPYC, Intel Xeon).", "HSE06 single point, 4 runs (166 atoms): 470 to 863 s each on 16 vCPUs (AMD EPYC, Intel Xeon)."]}